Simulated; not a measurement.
{"material": "amorphous Si₀.₉Ba₀.₁O₁.₉ on 4H-SiC", "family": "amorphous insulators on GaN and silicon carbide", "design": {"channel": "4H-SiC", "host": "Si", "guest": "Ba", "share": 0.1, "nitrogen": 0}, "what": "one periodic stack of amorphous Si₀.₉Ba₀.₁O₁.₉ and 4H-SiC(0001), with two interfaces", "formula": "Ba4C120H24O82Si153", "method": "Quenched from the melt with the learned potential PET-MAD, and partly relaxed in r²SCAN with the channel's inner planes held. The barriers use this stack's line-up, HSE06 edges for the channel, and dielectric-dependent PBE0 edges for the vibrating glass. The channel is two mirrored halves, whose backs are capped with hydrogen and face each other across a gap.", "check_against_measurements": {"summary": "Barriers for holes were compared with 18 photoemission values from three groups, mostly of simple oxides on GaN. A change of insulator within one group's values was 0.63 eV off, against 1.03 eV for predicting no change, but among the metal oxides alone it was hardly better than predicting no change. Barriers for electrons failed the same check (1.6 eV off, no better than no change), and oxynitrides, the interface's own dipole and the other properties are unchecked.", "properties": {"barrier for holes": {"bar": "missed, with an error in a change of 0.63 eV, where 0.5 was allowed and predicting no change gives 1.03", "least_change_taken_as_resolved": "0.65 eV"}}, "failed": {"barrier for electrons": "an error in a change of 1.63 eV, against a bar of 0.50 and 1.60 for predicting no change"}}, "known_limit": "Against 12 measured cases on GaN and SiC, ten of this method's conduction edges were within about 0.8 eV, as often high as low. MgO's was about 3 eV too low, and that of an oxide of Al and Ti 1.5 eV too high. So a change in the barrier for electrons between insulators was no better than predicting none.", "caveats": ["By our own rule, a cell is partly crystallised if its cations' strongest Bragg peak is over half a perfect crystal's. Glassy ones have 0.15 to 0.4 of it, and some lie between.", "The hybrid's gaps of these glasses can miss those of real films by about 2 eV either way. Silica's is 9.9 eV against a measured 8.9 (Afanas'ev and Stesmans, 2000), and MgO's barriers on GaN are 2.3 eV for holes and 0.1 for electrons, against a measured 1.2 and 2.8 (Supardan and colleagues, 2019)."], "against_photoemission": "This very pair wasn't compared. In the check's SiO₂ on 4H-SiC, the insulator's conduction edge over the channel's valence edge is 0.13 eV above one group's measured value, and the barrier for holes is 0.88 eV above one group's measured value. This design may miss by another amount.", "quench_ps": 13.8, "partly_crystallised": false, "strongest_bragg_peak_of_the_cations": 0.239, "barriers_ev": {"electrons": 2.288, "holes": 2.853}, "r2scan_gap_at_one_k_point_ev": 2.208, "largest_force_left_ev_angstrom": 0.085, "structure_from_learned_potential": {"lattice_angstrom": [[9.228, 5.328, 0.0], [-9.228, 5.328, 0.0], [0.0, 0.0, 46.282]], "sites_fractional": [["Si", 0.0004, 0.5024, 0.5937], ["Si", 0.1625, 0.8373, 0.5927], ["Si", 0.9966, 0.0048, 0.5924], ["Si", 0.1611, 0.3295, 0.5916], ["Si", 0.3258, 0.6623, 0.5941], ["Si", 0.3292, 0.1667, 0.5949], ["Si", 0.4982, 0.5022, 0.5902], ["Si", 0.6654, 0.8313, 0.5926], ["Si", 0.4973, 0.0025, 0.5927], ["Si", 0.6636, 0.3334, 0.5916], ["Si", 0.8314, 0.6684, 0.5899], ["Si", 0.8234, 0.167, 0.5918], ["C", 0.1642, 0.6691, 0.5794], ["C", 0.3308, 0.0009, 0.5795], ["C", 0.1647, 0.1662, 0.5783], ["C", 0.3278, 0.4987, 0.5789], ["C", 0.4957, 0.8314, 0.581], ["C", 0.4965, 0.3329, 0.5791], ["C", 0.665, 0.6682, 0.5764], ["C", 0.8285, 0.0013, 0.5791], ["C", 0.6607, 0.1665, 0.577], ["C", 0.8334, 0.5002, 0.5791], ["C", 0.9979, 0.8376, 0.5786], ["C", 0.9951, 0.3334, 0.5792], ["Si", 0.1664, 0.6672, 0.5383], ["Si", 0.333, 0.0005, 0.5383], ["Si", 0.1667, 0.1664, 0.5379], ["Si", 0.3321, 0.4999, 0.5379], ["Si", 0.4989, 0.8327, 0.5386], ["Si", 0.4989, 0.3325, 0.5381], ["Si", 0.6665, 0.6672, 0.5368], ["Si", 0.8324, 0.0001, 0.538], ["Si", 0.6654, 0.1664, 0.5372], ["Si", 0.8336, 0.4996, 0.5379], ["Si", 0.0001, 0.8347, 0.5377], ["Si", 0.9989, 0.3334, 0.5381], ["C", 0.1667, 0.5, 0.5242], ["C", 0.3333, 0.8333, 0.5242], ["C", 0.1667, 1.0, 0.5242], ["C", 0.3333, 0.3333, 0.5242], ["C", 0.5, 0.6667, 0.5242], ["C", 0.5, 0.1667, 0.5242], ["C", 0.6667, 0.5, 0.5242], ["C", 0.8333, 0.8333, 0.5242], ["C", 0.6667, 1.0, 0.5242], ["C", 0.8333, 0.3333, 0.5242], ["C", 0.0, 0.6667, 0.5242], ["C", 0.0, 0.1667, 0.5242], ["Si", 0.1667, 0.5, 0.4833], ["Si", 0.3333, 0.8333, 0.4833], ["Si", 0.1667, 1.0, 0.4833], ["Si", 0.3333, 0.3333, 0.4833], ["Si", 0.5, 0.6667, 0.4833], ["Si", 0.5, 0.1667, 0.4833], ["Si", 0.6667, 0.5, 0.4833], ["Si", 0.8333, 0.8333, 0.4833], ["Si", 0.6667, 1.0, 0.4833], ["Si", 0.8333, 0.3333, 0.4833], ["Si", 0.0, 0.6667, 0.4833], ["Si", 0.0, 0.1667, 0.4833], ["C", 0.1667, 0.6667, 0.4697], ["C", 0.3333, 0.0, 0.4697], ["C", 0.1667, 0.1667, 0.4697], ["C", 0.3333, 0.5, 0.4697], ["C", 0.5, 0.8333, 0.4697], ["C", 0.5, 0.3333, 0.4697], ["C", 0.6667, 0.6667, 0.4697], ["C", 0.8333, 0.0, 0.4697], ["C", 0.6667, 0.1667, 0.4697], ["C", 0.8333, 0.5, 0.4697], ["C", 0.0, 0.8333, 0.4697], ["C", 0.0, 0.3333, 0.4697], ["Si", 0.1667, 0.6667, 0.4289], ["Si", 0.3333, 0.0, 0.4289], ["Si", 0.1667, 0.1667, 0.4289], ["Si", 0.3333, 0.5, 0.4289], ["Si", 0.5, 0.8333, 0.4289], ["Si", 0.5, 0.3333, 0.4289], ["Si", 0.6667, 0.6667, 0.4289], ["Si", 0.8333, 0.0, 0.4289], ["Si", 0.6667, 0.1667, 0.4289], ["Si", 0.8333, 0.5, 0.4289], ["Si", 0.0, 0.8333, 0.4289], ["Si", 0.0, 0.3333, 0.4289], ["C", 1.0, 0.5, 0.4154], ["C", 0.1667, 0.8333, 0.4154], ["C", 0.0, 0.0, 0.4154], ["C", 0.1667, 0.3333, 0.4154], ["C", 0.3333, 0.6667, 0.4154], ["C", 0.3333, 0.1667, 0.4154], ["C", 0.5, 0.5, 0.4154], ["C", 0.6667, 0.8333, 0.4154], ["C", 0.5, 1.0, 0.4154], ["C", 0.6667, 0.3333, 0.4154], ["C", 0.8333, 0.6667, 0.4154], ["C", 0.8333, 0.1667, 0.4154], ["Si", 1.0, 0.5, 0.3745], ["Si", 0.1667, 0.8333, 0.3745], ["Si", 0.0, 0.0, 0.3745], ["Si", 0.1667, 0.3333, 0.3745], ["Si", 0.3333, 0.6667, 0.3745], ["Si", 0.3333, 0.1667, 0.3745], ["Si", 0.5, 0.5, 0.3745], ["Si", 0.6667, 0.8333, 0.3745], ["Si", 0.5, 1.0, 0.3745], ["Si", 0.6667, 0.3333, 0.3745], ["Si", 0.8333, 0.6667, 0.3745], ["Si", 0.8333, 0.1667, 0.3745], ["C", 0.1667, 0.6667, 0.3609], ["C", 0.3333, 0.0, 0.3609], ["C", 0.1667, 0.1667, 0.3609], ["C", 0.3333, 0.5, 0.3609], ["C", 0.5, 0.8333, 0.3609], ["C", 0.5, 0.3333, 0.3609], ["C", 0.6667, 0.6667, 0.3609], ["C", 0.8333, 0.0, 0.3609], ["C", 0.6667, 0.1667, 0.3609], ["C", 0.8333, 0.5, 0.3609], ["C", 0.0, 0.8333, 0.3609], ["C", 0.0, 0.3333, 0.3609], ["H", 0.1667, 0.6667, 0.3378], ["H", 0.3333, 0.0, 0.3378], ["H", 0.1667, 0.1667, 0.3378], ["H", 0.3333, 0.5, 0.3378], ["H", 0.5, 0.8333, 0.3378], ["H", 0.5, 0.3333, 0.3378], ["H", 0.6667, 0.6667, 0.3378], ["H", 0.8333, 0.0, 0.3378], ["H", 0.6667, 0.1667, 0.3378], ["H", 0.8333, 0.5, 0.3378], ["H", 0.0, 0.8333, 0.3378], ["H", 0.0, 0.3333, 0.3378], ["Si", 0.0084, 0.5082, 0.0022], ["Si", 0.1734, 0.8372, 0.9996], ["Si", 0.0028, 0.0062, 0.9995], ["Si", 0.1692, 0.3356, 0.0012], ["Si", 0.3352, 0.6708, 0.0011], ["Si", 0.3313, 0.1696, 0.001], ["Si", 0.5033, 0.5062, 0.0004], ["Si", 0.6671, 0.8354, 0.0005], ["Si", 0.5004, 0.9993, 0.0006], ["Si", 0.6538, 0.3278, 0.9996], ["Si", 0.8323, 0.6695, 0.9995], ["Si", 0.8415, 0.1841, 0.9978], ["C", 0.1705, 0.673, 0.0153], ["C", 0.3363, 0.0051, 0.0138], ["C", 0.1657, 0.1682, 0.0151], ["C", 0.3352, 0.5033, 0.0132], ["C", 0.5028, 0.8352, 0.0147], ["C", 0.4967, 0.3375, 0.0143], ["C", 0.6691, 0.6708, 0.0147], ["C", 0.8349, 0.0083, 0.011], ["C", 0.669, 0.1691, 0.0124], ["C", 0.8307, 0.4992, 0.0114], ["C", 0.0024, 0.8363, 0.0116], ["C", 0.0042, 0.3388, 0.0144], ["Si", 0.1676, 0.6681, 0.0552], ["Si", 0.3337, 0.0007, 0.0545], ["Si", 0.1664, 0.1666, 0.055], ["Si", 0.3337, 0.5005, 0.0544], ["Si", 0.5006, 0.8335, 0.0549], ["Si", 0.4993, 0.3341, 0.0547], ["Si", 0.6669, 0.6672, 0.0549], ["Si", 0.8336, 0.0021, 0.0536], ["Si", 0.6675, 0.167, 0.054], ["Si", 0.8322, 0.4997, 0.0538], ["Si", 0.0006, 0.834, 0.0538], ["Si", 0.0004, 0.3335, 0.0548], ["C", 0.1667, 0.5, 0.0679], ["C", 0.3333, 0.8333, 0.0679], ["C", 0.1667, 1.0, 0.0679], ["C", 0.3333, 0.3333, 0.0679], ["C", 0.5, 0.6667, 0.0679], ["C", 0.5, 0.1667, 0.0679], ["C", 0.6667, 0.5, 0.0679], ["C", 0.8333, 0.8333, 0.0679], ["C", 0.6667, 1.0, 0.0679], ["C", 0.8333, 0.3333, 0.0679], ["C", 0.0, 0.6667, 0.0679], ["C", 0.0, 0.1667, 0.0679], ["Si", 0.1667, 0.5, 0.1088], ["Si", 0.3333, 0.8333, 0.1088], ["Si", 0.1667, 1.0, 0.1088], ["Si", 0.3333, 0.3333, 0.1088], ["Si", 0.5, 0.6667, 0.1088], ["Si", 0.5, 0.1667, 0.1088], ["Si", 0.6667, 0.5, 0.1088], ["Si", 0.8333, 0.8333, 0.1088], ["Si", 0.6667, 1.0, 0.1088], ["Si", 0.8333, 0.3333, 0.1088], ["Si", 0.0, 0.6667, 0.1088], ["Si", 0.0, 0.1667, 0.1088], ["C", 0.1667, 0.6667, 0.1224], ["C", 0.3333, 0.0, 0.1224], ["C", 0.1667, 0.1667, 0.1224], ["C", 0.3333, 0.5, 0.1224], ["C", 0.5, 0.8333, 0.1224], ["C", 0.5, 0.3333, 0.1224], ["C", 0.6667, 0.6667, 0.1224], ["C", 0.8333, 0.0, 0.1224], ["C", 0.6667, 0.1667, 0.1224], ["C", 0.8333, 0.5, 0.1224], ["C", 0.0, 0.8333, 0.1224], ["C", 0.0, 0.3333, 0.1224], ["Si", 0.1667, 0.6667, 0.1632], ["Si", 0.3333, 0.0, 0.1632], ["Si", 0.1667, 0.1667, 0.1632], ["Si", 0.3333, 0.5, 0.1632], ["Si", 0.5, 0.8333, 0.1632], ["Si", 0.5, 0.3333, 0.1632], ["Si", 0.6667, 0.6667, 0.1632], ["Si", 0.8333, 0.0, 0.1632], ["Si", 0.6667, 0.1667, 0.1632], ["Si", 0.8333, 0.5, 0.1632], ["Si", 0.0, 0.8333, 0.1632], ["Si", 0.0, 0.3333, 0.1632], ["C", 1.0, 0.5, 0.1767], ["C", 0.1667, 0.8333, 0.1767], ["C", 0.0, 0.0, 0.1767], ["C", 0.1667, 0.3333, 0.1767], ["C", 0.3333, 0.6667, 0.1767], ["C", 0.3333, 0.1667, 0.1767], ["C", 0.5, 0.5, 0.1767], ["C", 0.6667, 0.8333, 0.1767], ["C", 0.5, 1.0, 0.1767], ["C", 0.6667, 0.3333, 0.1767], ["C", 0.8333, 0.6667, 0.1767], ["C", 0.8333, 0.1667, 0.1767], ["Si", 1.0, 0.5, 0.2176], ["Si", 0.1667, 0.8333, 0.2176], ["Si", 0.0, 0.0, 0.2176], ["Si", 0.1667, 0.3333, 0.2176], ["Si", 0.3333, 0.6667, 0.2176], ["Si", 0.3333, 0.1667, 0.2176], ["Si", 0.5, 0.5, 0.2176], ["Si", 0.6667, 0.8333, 0.2176], ["Si", 0.5, 1.0, 0.2176], ["Si", 0.6667, 0.3333, 0.2176], ["Si", 0.8333, 0.6667, 0.2176], ["Si", 0.8333, 0.1667, 0.2176], ["C", 0.1667, 0.6667, 0.2312], ["C", 0.3333, 0.0, 0.2312], ["C", 0.1667, 0.1667, 0.2312], ["C", 0.3333, 0.5, 0.2312], ["C", 0.5, 0.8333, 0.2312], ["C", 0.5, 0.3333, 0.2312], ["C", 0.6667, 0.6667, 0.2312], ["C", 0.8333, 0.0, 0.2312], ["C", 0.6667, 0.1667, 0.2312], ["C", 0.8333, 0.5, 0.2312], ["C", 0.0, 0.8333, 0.2312], ["C", 0.0, 0.3333, 0.2312], ["H", 0.1667, 0.6667, 0.2544], ["H", 0.3333, 0.0, 0.2544], ["H", 0.1667, 0.1667, 0.2544], ["H", 0.3333, 0.5, 0.2544], ["H", 0.5, 0.8333, 0.2544], ["H", 0.5, 0.3333, 0.2544], ["H", 0.6667, 0.6667, 0.2544], ["H", 0.8333, 0.0, 0.2544], ["H", 0.6667, 0.1667, 0.2544], ["H", 0.8333, 0.5, 0.2544], ["H", 0.0, 0.8333, 0.2544], ["H", 0.0, 0.3333, 0.2544], ["O", 0.1453, 0.3146, 0.6268], ["Si", 0.024, 0.8088, 0.8713], ["Si", 0.6382, 0.2894, 0.9333], ["O", 0.3156, 0.1586, 0.6292], ["O", 0.5543, 0.7017, 0.7445], ["O", 0.2217, 0.2068, 0.7583], ["O", 0.0377, 0.4422, 0.8592], ["O", 0.8568, 0.7685, 0.874], ["O", 0.8088, 0.7857, 0.7678], ["O", 0.6603, 0.4195, 0.7052], ["O", 0.9921, 0.6914, 0.7901], ["Si", 0.5871, 0.1819, 0.7646], ["O", 0.648, 0.0235, 0.864], ["O", 0.4834, 0.9707, 0.966], ["O", 0.0222, 0.7897, 0.7374], ["O", 0.053, 0.6837, 0.8854], ["O", 0.6245, 0.1485, 0.9197], ["O", 0.4752, 0.3315, 0.6642], ["O", 0.692, 0.2345, 0.7363], ["Si", 0.3415, 0.8281, 0.9507], ["Si", 0.4352, 0.9488, 0.8035], ["O", 0.6729, 0.6151, 0.67], ["O", 0.1996, 0.8339, 0.9648], ["O", 0.0197, 0.5121, 0.6294], ["Ba", 0.8677, 0.1749, 0.828], ["Si", 0.9323, 0.0969, 0.7352], ["O", 0.0733, 0.9586, 0.7852], ["O", 0.0437, 0.4179, 0.8014], ["O", 0.1792, 0.6629, 0.829], ["Si", 0.9848, 0.5067, 0.8851], ["O", 0.5252, 0.5279, 0.9648], ["O", 0.1374, 0.1935, 0.8138], ["O", 0.5608, 0.0294, 0.779], ["Si", 0.1616, 0.5809, 0.6512], ["O", 0.3393, 0.687, 0.9662], ["O", 0.9932, 0.0256, 0.6277], ["Si", 0.6708, 0.6596, 0.6376], ["Si", 0.1204, 0.1233, 0.8856], ["O", 0.3065, 0.01, 0.6721], ["O", 0.1792, 0.1874, 0.9179], ["O", 0.6666, 0.3176, 0.6269], ["O", 0.0162, 0.0199, 0.7209], ["O", 0.2787, 0.5208, 0.7434], ["O", 0.6717, 0.69, 0.9166], ["Si", 0.9691, 0.8557, 0.7103], ["O", 0.2701, 0.8564, 0.7916], ["O", 0.3025, 0.6411, 0.6296], ["O", 0.7396, 0.9123, 0.8221], ["O", 0.8665, 0.2334, 0.9618], ["Si", 0.1038, 0.1219, 0.782], ["O", 0.8024, 0.4239, 0.9381], ["Ba", 0.0655, 0.5255, 0.7499], ["O", 0.1207, 0.9659, 0.8869], ["Si", 0.6851, 0.6901, 0.881], ["Si", 0.1716, 0.8582, 0.6623], ["O", 0.5957, 0.7632, 0.8692], ["O", 0.515, 0.0263, 0.6282], ["O", 0.6466, 0.1823, 0.6764], ["Si", 0.6554, 0.172, 0.6411], ["O", 0.0377, 0.5156, 0.9676], ["O", 0.3056, 0.1676, 0.9658], ["Si", 0.5214, 0.2557, 0.8192], ["Si", 0.6475, 0.4037, 0.8777], ["Si", 0.6173, 0.8856, 0.844], ["O", 0.1819, 0.7157, 0.6712], ["O", 0.4668, 0.4183, 0.7498], ["O", 0.3567, 0.8303, 0.9174], ["O", 0.9475, 0.1848, 0.668], ["O", 0.5184, 0.529, 0.6248], ["O", 0.8103, 0.6743, 0.9642], ["O", 0.6139, 0.5289, 0.8684], ["O", 0.8173, 0.6684, 0.6248], ["O", 0.5645, 0.3452, 0.9086], ["O", 0.1739, 0.1726, 0.6712], ["O", 0.1368, 0.4612, 0.6764], ["Si", 0.3679, 0.2479, 0.7406], ["O", 0.4654, 0.8529, 0.8265], ["Si", 0.1356, 0.4947, 0.8291], ["O", 0.0891, 0.8393, 0.8385], ["O", 0.673, 0.8094, 0.628], ["Si", 0.9681, 0.8051, 0.7698], ["Si", 0.1699, 0.1766, 0.9519], ["O", 0.0143, 0.431, 0.9135], ["Si", 0.5591, 0.4656, 0.6857], ["O", 0.7941, 0.1659, 0.6269], ["Ba", 0.4123, 0.0167, 0.8816], ["Si", 0.328, 0.1755, 0.6692], ["Si", 0.7107, 0.3009, 0.7028], ["Si", 0.6656, 0.6707, 0.9511], ["O", 0.761, 0.9745, 0.7351], ["O", 0.6668, 0.8155, 0.9647], ["O", 0.1486, 0.8413, 0.6276], ["Si", 0.9934, 0.3208, 0.6888], ["O", 0.4259, 0.0793, 0.8211], ["O", 0.169, 0.3181, 0.9658], ["O", 0.5888, 0.282, 0.9668], ["O", 0.8847, 0.3842, 0.6962], ["O", 0.3521, 0.2029, 0.7079], ["O", 0.453, 0.5119, 0.7015], ["Ba", 0.7483, 0.0092, 0.9145], ["Si", 0.2753, 0.3099, 0.833], ["O", 0.6402, 0.2938, 0.7933], ["O", 0.4298, 0.1557, 0.7576], ["Si", 0.9341, 0.3962, 0.9447], ["O", 0.4222, 0.331, 0.8177], ["O", 0.993, 0.2567, 0.7214], ["Si", 0.0661, 0.1713, 0.6475], ["O", 0.97, 0.1087, 0.8784], ["O", 0.0294, 0.8405, 0.6799], ["O", 0.2661, 0.457, 0.8352], ["O", 0.8148, 0.4503, 0.8805], ["O", 0.0204, 0.033, 0.9639], ["Si", 0.1303, 0.764, 0.8126], ["O", 0.2566, 0.2316, 0.8642], ["Si", 0.4288, 0.5374, 0.7353], ["O", 0.593, 0.2889, 0.8514], ["O", 0.962, 0.125, 0.7702], ["O", 0.7941, 0.77, 0.7126], ["Si", 0.7223, 0.8059, 0.7401]]}, "structure_after_r2scan": {"lattice_angstrom": [[9.228, 5.328, 0.0], [-9.228, 5.328, 0.0], [0.0, 0.0, 46.282]], "sites_fractional": [["Si", 0.002, 0.5001, 0.5935], ["Si", 0.1634, 0.834, 0.5926], ["Si", 0.9978, 0.0018, 0.592], ["Si", 0.1621, 0.3268, 0.5913], ["Si", 0.3272, 0.6596, 0.5936], ["Si", 0.3307, 0.1645, 0.5944], ["Si", 0.4991, 0.4997, 0.5901], ["Si", 0.666, 0.8293, 0.5924], ["Si", 0.4987, 0.0003, 0.5922], ["Si", 0.6652, 0.3314, 0.5914], ["Si", 0.8317, 0.6658, 0.5901], ["Si", 0.8256, 0.165, 0.5913], ["C", 0.1655, 0.6671, 0.5793], ["C", 0.3315, 0.9987, 0.5795], ["C", 0.1659, 0.164, 0.5781], ["C", 0.329, 0.4962, 0.5787], ["C", 0.4967, 0.8295, 0.5808], ["C", 0.4978, 0.3311, 0.5791], ["C", 0.6657, 0.6662, 0.5764], ["C", 0.8297, 0.999, 0.579], ["C", 0.6624, 0.1649, 0.5768], ["C", 0.8347, 0.4987, 0.5793], ["C", 0.9985, 0.8347, 0.5787], ["C", 0.9967, 0.3318, 0.5791], ["Si", 0.1665, 0.6668, 0.5382], ["Si", 0.3331, 1.0, 0.5383], ["Si", 0.1669, 0.166, 0.5378], ["Si", 0.3322, 0.4992, 0.5378], ["Si", 0.4991, 0.8323, 0.5386], ["Si", 0.4992, 0.3322, 0.5381], ["Si", 0.6666, 0.6669, 0.5369], ["Si", 0.8325, 0.9996, 0.5379], ["Si", 0.6657, 0.1662, 0.5371], ["Si", 0.8339, 0.4994, 0.538], ["Si", 0.0, 0.8341, 0.5378], ["Si", 0.9991, 0.3332, 0.538], ["C", 0.1667, 0.5, 0.5242], ["C", 0.3333, 0.8333, 0.5242], ["C", 0.1667, 1.0, 0.5242], ["C", 0.3333, 0.3333, 0.5242], ["C", 0.5, 0.6667, 0.5242], ["C", 0.5, 0.1667, 0.5242], ["C", 0.6667, 0.5, 0.5242], ["C", 0.8333, 0.8333, 0.5242], ["C", 0.6667, 1.0, 0.5242], ["C", 0.8333, 0.3333, 0.5242], ["C", 0.0, 0.6667, 0.5242], ["C", 0.0, 0.1667, 0.5242], ["Si", 0.1667, 0.5, 0.4833], ["Si", 0.3333, 0.8333, 0.4833], ["Si", 0.1667, 1.0, 0.4833], ["Si", 0.3333, 0.3333, 0.4833], ["Si", 0.5, 0.6667, 0.4833], ["Si", 0.5, 0.1667, 0.4833], ["Si", 0.6667, 0.5, 0.4833], ["Si", 0.8333, 0.8333, 0.4833], ["Si", 0.6667, 1.0, 0.4833], ["Si", 0.8333, 0.3333, 0.4833], ["Si", 0.0, 0.6667, 0.4833], ["Si", 0.0, 0.1667, 0.4833], ["C", 0.1667, 0.6667, 0.4697], ["C", 0.3333, 0.0, 0.4697], ["C", 0.1667, 0.1667, 0.4697], ["C", 0.3333, 0.5, 0.4697], ["C", 0.5, 0.8333, 0.4697], ["C", 0.5, 0.3333, 0.4697], ["C", 0.6667, 0.6667, 0.4697], ["C", 0.8333, 0.0, 0.4697], ["C", 0.6667, 0.1667, 0.4697], ["C", 0.8333, 0.5, 0.4697], ["C", 0.0, 0.8333, 0.4697], ["C", 0.0, 0.3333, 0.4697], ["Si", 0.1667, 0.6667, 0.4289], ["Si", 0.3333, 0.0, 0.4289], ["Si", 0.1667, 0.1667, 0.4289], ["Si", 0.3333, 0.5, 0.4289], ["Si", 0.5, 0.8333, 0.4289], ["Si", 0.5, 0.3333, 0.4289], ["Si", 0.6667, 0.6667, 0.4289], ["Si", 0.8333, 0.0, 0.4289], ["Si", 0.6667, 0.1667, 0.4289], ["Si", 0.8333, 0.5, 0.4289], ["Si", 0.0, 0.8333, 0.4289], ["Si", 0.0, 0.3333, 0.4289], ["C", 1.0, 0.5, 0.4154], ["C", 0.1667, 0.8333, 0.4154], ["C", 0.0, 0.0, 0.4154], ["C", 0.1667, 0.3333, 0.4154], ["C", 0.3333, 0.6667, 0.4154], ["C", 0.3333, 0.1667, 0.4154], ["C", 0.5, 0.5, 0.4154], ["C", 0.6667, 0.8333, 0.4154], ["C", 0.5, 1.0, 0.4154], ["C", 0.6667, 0.3333, 0.4154], ["C", 0.8333, 0.6667, 0.4154], ["C", 0.8333, 0.1667, 0.4154], ["Si", 1.0, 0.5, 0.3745], ["Si", 0.1667, 0.8333, 0.3745], ["Si", 0.0, 0.0, 0.3745], ["Si", 0.1667, 0.3333, 0.3745], ["Si", 0.3333, 0.6667, 0.3745], ["Si", 0.3333, 0.1667, 0.3745], ["Si", 0.5, 0.5, 0.3745], ["Si", 0.6667, 0.8333, 0.3745], ["Si", 0.5, 1.0, 0.3745], ["Si", 0.6667, 0.3333, 0.3745], ["Si", 0.8333, 0.6667, 0.3745], ["Si", 0.8333, 0.1667, 0.3745], ["C", 0.1667, 0.6667, 0.3609], ["C", 0.3333, 0.0, 0.3609], ["C", 0.1667, 0.1667, 0.3609], ["C", 0.3333, 0.5, 0.3609], ["C", 0.5, 0.8333, 0.3609], ["C", 0.5, 0.3333, 0.3609], ["C", 0.6667, 0.6667, 0.3609], ["C", 0.8333, 0.0, 0.3609], ["C", 0.6667, 0.1667, 0.3609], ["C", 0.8333, 0.5, 0.3609], ["C", 0.0, 0.8333, 0.3609], ["C", 0.0, 0.3333, 0.3609], ["H", 0.1667, 0.6667, 0.3378], ["H", 0.3333, 0.0, 0.3378], ["H", 0.1667, 0.1667, 0.3378], ["H", 0.3333, 0.5, 0.3378], ["H", 0.5, 0.8333, 0.3378], ["H", 0.5, 0.3333, 0.3378], ["H", 0.6667, 0.6667, 0.3378], ["H", 0.8333, 0.0, 0.3378], ["H", 0.6667, 0.1667, 0.3378], ["H", 0.8333, 0.5, 0.3378], ["H", 0.0, 0.8333, 0.3378], ["H", 0.0, 0.3333, 0.3378], ["Si", 0.0085, 0.5053, 0.002], ["Si", 0.1724, 0.8345, 0.9997], ["Si", 0.0032, 0.0036, 0.9994], ["Si", 0.1697, 0.3333, 0.0009], ["Si", 0.335, 0.6684, 0.0009], ["Si", 0.3322, 0.1666, 0.001], ["Si", 0.5034, 0.5034, 0.0001], ["Si", 0.6675, 0.8326, 0.0001], ["Si", 0.4994, 0.9966, 0.0003], ["Si", 0.6557, 0.3257, 0.9991], ["Si", 0.8332, 0.6667, 0.9996], ["Si", 0.8415, 0.1798, 0.9982], ["C", 0.1701, 0.6703, 0.0152], ["C", 0.3359, 0.0025, 0.0139], ["C", 0.1665, 0.1663, 0.0149], ["C", 0.3355, 0.5013, 0.0129], ["C", 0.5034, 0.8333, 0.0143], ["C", 0.498, 0.335, 0.0138], ["C", 0.6693, 0.6685, 0.0145], ["C", 0.835, 0.0052, 0.0109], ["C", 0.6687, 0.1663, 0.0122], ["C", 0.8316, 0.4971, 0.0115], ["C", 0.0023, 0.8343, 0.0117], ["C", 0.0048, 0.3363, 0.0143], ["Si", 0.1675, 0.6676, 0.055], ["Si", 0.3335, 0.0003, 0.0544], ["Si", 0.1664, 0.1663, 0.0549], ["Si", 0.3337, 0.5002, 0.0543], ["Si", 0.5008, 0.8332, 0.0546], ["Si", 0.4994, 0.3337, 0.0545], ["Si", 0.6668, 0.6668, 0.0547], ["Si", 0.8334, 0.0014, 0.0536], ["Si", 0.6672, 0.1663, 0.0538], ["Si", 0.8322, 0.4991, 0.0537], ["Si", 0.0007, 0.8336, 0.0537], ["Si", 0.0007, 0.3332, 0.0547], ["C", 0.1667, 0.5, 0.0679], ["C", 0.3333, 0.8333, 0.0679], ["C", 0.1667, 1.0, 0.0679], ["C", 0.3333, 0.3333, 0.0679], ["C", 0.5, 0.6667, 0.0679], ["C", 0.5, 0.1667, 0.0679], ["C", 0.6667, 0.5, 0.0679], ["C", 0.8333, 0.8333, 0.0679], ["C", 0.6667, 1.0, 0.0679], ["C", 0.8333, 0.3333, 0.0679], ["C", 0.0, 0.6667, 0.0679], ["C", 0.0, 0.1667, 0.0679], ["Si", 0.1667, 0.5, 0.1088], ["Si", 0.3333, 0.8333, 0.1088], ["Si", 0.1667, 1.0, 0.1088], ["Si", 0.3333, 0.3333, 0.1088], ["Si", 0.5, 0.6667, 0.1088], ["Si", 0.5, 0.1667, 0.1088], ["Si", 0.6667, 0.5, 0.1088], ["Si", 0.8333, 0.8333, 0.1088], ["Si", 0.6667, 1.0, 0.1088], ["Si", 0.8333, 0.3333, 0.1088], ["Si", 0.0, 0.6667, 0.1088], ["Si", 0.0, 0.1667, 0.1088], ["C", 0.1667, 0.6667, 0.1224], ["C", 0.3333, 0.0, 0.1224], ["C", 0.1667, 0.1667, 0.1224], ["C", 0.3333, 0.5, 0.1224], ["C", 0.5, 0.8333, 0.1224], ["C", 0.5, 0.3333, 0.1224], ["C", 0.6667, 0.6667, 0.1224], ["C", 0.8333, 0.0, 0.1224], ["C", 0.6667, 0.1667, 0.1224], ["C", 0.8333, 0.5, 0.1224], ["C", 0.0, 0.8333, 0.1224], ["C", 0.0, 0.3333, 0.1224], ["Si", 0.1667, 0.6667, 0.1632], ["Si", 0.3333, 0.0, 0.1632], ["Si", 0.1667, 0.1667, 0.1632], ["Si", 0.3333, 0.5, 0.1632], ["Si", 0.5, 0.8333, 0.1632], ["Si", 0.5, 0.3333, 0.1632], ["Si", 0.6667, 0.6667, 0.1632], ["Si", 0.8333, 0.0, 0.1632], ["Si", 0.6667, 0.1667, 0.1632], ["Si", 0.8333, 0.5, 0.1632], ["Si", 0.0, 0.8333, 0.1632], ["Si", 0.0, 0.3333, 0.1632], ["C", 1.0, 0.5, 0.1767], ["C", 0.1667, 0.8333, 0.1767], ["C", 0.0, 0.0, 0.1767], ["C", 0.1667, 0.3333, 0.1767], ["C", 0.3333, 0.6667, 0.1767], ["C", 0.3333, 0.1667, 0.1767], ["C", 0.5, 0.5, 0.1767], ["C", 0.6667, 0.8333, 0.1767], ["C", 0.5, 1.0, 0.1767], ["C", 0.6667, 0.3333, 0.1767], ["C", 0.8333, 0.6667, 0.1767], ["C", 0.8333, 0.1667, 0.1767], ["Si", 1.0, 0.5, 0.2176], ["Si", 0.1667, 0.8333, 0.2176], ["Si", 0.0, 0.0, 0.2176], ["Si", 0.1667, 0.3333, 0.2176], ["Si", 0.3333, 0.6667, 0.2176], ["Si", 0.3333, 0.1667, 0.2176], ["Si", 0.5, 0.5, 0.2176], ["Si", 0.6667, 0.8333, 0.2176], ["Si", 0.5, 1.0, 0.2176], ["Si", 0.6667, 0.3333, 0.2176], ["Si", 0.8333, 0.6667, 0.2176], ["Si", 0.8333, 0.1667, 0.2176], ["C", 0.1667, 0.6667, 0.2312], ["C", 0.3333, 0.0, 0.2312], ["C", 0.1667, 0.1667, 0.2312], ["C", 0.3333, 0.5, 0.2312], ["C", 0.5, 0.8333, 0.2312], ["C", 0.5, 0.3333, 0.2312], ["C", 0.6667, 0.6667, 0.2312], ["C", 0.8333, 0.0, 0.2312], ["C", 0.6667, 0.1667, 0.2312], ["C", 0.8333, 0.5, 0.2312], ["C", 0.0, 0.8333, 0.2312], ["C", 0.0, 0.3333, 0.2312], ["H", 0.1667, 0.6667, 0.2544], ["H", 0.3333, 0.0, 0.2544], ["H", 0.1667, 0.1667, 0.2544], ["H", 0.3333, 0.5, 0.2544], ["H", 0.5, 0.8333, 0.2544], ["H", 0.5, 0.3333, 0.2544], ["H", 0.6667, 0.6667, 0.2544], ["H", 0.8333, 0.0, 0.2544], ["H", 0.6667, 0.1667, 0.2544], ["H", 0.8333, 0.5, 0.2544], ["H", 0.0, 0.8333, 0.2544], ["H", 0.0, 0.3333, 0.2544], ["O", 0.1465, 0.3085, 0.6265], ["Si", 0.0393, 0.7958, 0.8727], ["Si", 0.6482, 0.2775, 0.9327], ["O", 0.3197, 0.1568, 0.6288], ["O", 0.5671, 0.6831, 0.7471], ["O", 0.232, 0.1921, 0.7583], ["O", 0.0633, 0.4316, 0.8607], ["O", 0.8732, 0.7595, 0.8753], ["O", 0.8228, 0.769, 0.7695], ["O", 0.6722, 0.4157, 0.7039], ["O", 0.0071, 0.6777, 0.7915], ["Si", 0.5925, 0.1629, 0.7632], ["O", 0.6596, 0.0057, 0.8639], ["O", 0.4783, 0.9677, 0.9657], ["O", 0.036, 0.7766, 0.7385], ["O", 0.0612, 0.6664, 0.8865], ["O", 0.6381, 0.1354, 0.9204], ["O", 0.4806, 0.3268, 0.6642], ["O", 0.697, 0.2221, 0.7351], ["Si", 0.337, 0.8242, 0.9506], ["Si", 0.4504, 0.9313, 0.8028], ["O", 0.6685, 0.6141, 0.6705], ["O", 0.1955, 0.8298, 0.9648], ["O", 0.0228, 0.5072, 0.6294], ["Ba", 0.8813, 0.1646, 0.8284], ["Si", 0.9418, 0.0822, 0.7356], ["O", 0.0879, 0.9464, 0.7859], ["O", 0.0602, 0.4068, 0.8029], ["O", 0.1993, 0.6511, 0.8301], ["Si", 0.0005, 0.4912, 0.8857], ["O", 0.5259, 0.5241, 0.9645], ["O", 0.149, 0.1803, 0.8143], ["O", 0.5704, 0.0115, 0.7773], ["Si", 0.1654, 0.5723, 0.6508], ["O", 0.3377, 0.6844, 0.966], ["O", 0.997, 0.0202, 0.6274], ["Si", 0.6693, 0.6571, 0.6379], ["Si", 0.1341, 0.1104, 0.8854], ["O", 0.3114, 0.0038, 0.6708], ["O", 0.181, 0.1789, 0.9178], ["O", 0.6697, 0.3138, 0.6266], ["O", 0.0255, 0.0054, 0.7213], ["O", 0.2902, 0.5025, 0.7465], ["O", 0.6782, 0.6786, 0.9164], ["Si", 0.979, 0.8402, 0.7115], ["O", 0.2834, 0.8395, 0.7919], ["O", 0.3048, 0.634, 0.629], ["O", 0.76, 0.9029, 0.822], ["O", 0.8695, 0.2256, 0.9622], ["Si", 0.1157, 0.1089, 0.7823], ["O", 0.8118, 0.4151, 0.9357], ["Ba", 0.0768, 0.5095, 0.7511], ["O", 0.1363, 0.9543, 0.8878], ["Si", 0.7, 0.6772, 0.8811], ["Si", 0.1772, 0.8496, 0.662], ["O", 0.6098, 0.7455, 0.8677], ["O", 0.5186, 0.0237, 0.6277], ["O", 0.6545, 0.1775, 0.6757], ["Si", 0.6597, 0.1682, 0.6405], ["O", 0.0376, 0.5106, 0.9674], ["O", 0.3089, 0.164, 0.9656], ["Si", 0.534, 0.2382, 0.8182], ["Si", 0.6655, 0.3891, 0.8765], ["Si", 0.6339, 0.8708, 0.8434], ["O", 0.1908, 0.7091, 0.6708], ["O", 0.4798, 0.3991, 0.7505], ["O", 0.3472, 0.8228, 0.9172], ["O", 0.9506, 0.1757, 0.6678], ["O", 0.5192, 0.5252, 0.6247], ["O", 0.8123, 0.6685, 0.9642], ["O", 0.6379, 0.5185, 0.8678], ["O", 0.8149, 0.664, 0.625], ["O", 0.5752, 0.3258, 0.9065], ["O", 0.1792, 0.1677, 0.671], ["O", 0.1419, 0.4521, 0.676], ["Si", 0.3761, 0.2307, 0.7402], ["O", 0.485, 0.8357, 0.8248], ["Si", 0.1563, 0.483, 0.8302], ["O", 0.1052, 0.8241, 0.8399], ["O", 0.6723, 0.8064, 0.6278], ["Si", 0.9831, 0.7914, 0.7711], ["Si", 0.1731, 0.1724, 0.9519], ["O", 0.0249, 0.4138, 0.9144], ["Si", 0.565, 0.4598, 0.6859], ["O", 0.7984, 0.1629, 0.6265], ["Ba", 0.4288, 0.0098, 0.8812], ["Si", 0.3329, 0.1695, 0.668], ["Si", 0.719, 0.2943, 0.7022], ["Si", 0.6684, 0.665, 0.9512], ["O", 0.7713, 0.9566, 0.7363], ["O", 0.6702, 0.8116, 0.964], ["O", 0.1491, 0.8336, 0.6276], ["Si", 0.0004, 0.3104, 0.6891], ["O", 0.4436, 0.062, 0.8207], ["O", 0.1717, 0.3143, 0.9653], ["O", 0.5987, 0.2835, 0.9657], ["O", 0.8937, 0.3753, 0.6969], ["O", 0.3587, 0.1923, 0.7072], ["O", 0.458, 0.4987, 0.7035], ["Ba", 0.7724, 0.0049, 0.9141], ["Si", 0.2894, 0.2937, 0.8331], ["O", 0.6486, 0.2763, 0.7915], ["O", 0.4337, 0.1318, 0.7561], ["Si", 0.9405, 0.3866, 0.9449], ["O", 0.4321, 0.3101, 0.8168], ["O", 0.9992, 0.2413, 0.7213], ["Si", 0.0703, 0.1651, 0.6471], ["O", 0.9848, 0.0943, 0.8764], ["O", 0.036, 0.8277, 0.6806], ["O", 0.2865, 0.4441, 0.8352], ["O", 0.8307, 0.4262, 0.8783], ["O", 0.0223, 0.0294, 0.9636], ["Si", 0.1465, 0.7495, 0.8137], ["O", 0.273, 0.2153, 0.8643], ["Si", 0.4401, 0.5202, 0.7377], ["O", 0.6083, 0.2761, 0.8499], ["O", 0.9744, 0.1129, 0.7705], ["O", 0.8045, 0.7508, 0.7146], ["Si", 0.7342, 0.7886, 0.7422]]}, "definitions": "The barrier for holes is the channel's valence edge less the insulator's, and that for electrons is the insulator's conduction edge less the channel's. By our own rule, the glass's valence edge passes over one filled level for every 20 anions, which in oxides usually puts it 0.2 to 0.7 eV under the highest, and with nitrogen can put it further. Its conduction edge passes over up to as many empty levels that are spread over fewer than ten atoms.", "run_times": ["r²SCAN and HSE06 on the channel's crystal (8 atoms): 8 s on 16 vCPUs (Intel Xeon).", "melt, quench and vibrations of the glass with PET-MAD, 6 runs (113 atoms): 2,093 to 2,197 s each on 4 vCPUs (AMD EPYC).", "r²SCAN relaxation of the glass in the DFT code, 6 runs (113 atoms): 228 to 357 s each on 16 vCPUs (AMD EPYC, Intel Xeon).", "levels of the glass in the DFT code, once with HSE06 and twice with dielectric-dependent PBE0, 6 runs (113 atoms): 229 to 503 s each on 16 vCPUs (AMD EPYC, Intel Xeon).", "melt and quench of the insulator on the channel with PET-MAD, 10 runs (287 atoms): 700 to 5,873 s each on 16 vCPUs (AMD EPYC, Intel Xeon).", "r²SCAN relaxation of the stack in the DFT code, 10 runs (383 atoms): 205 to 491 s each on 16 vCPUs (Intel Xeon)."]}